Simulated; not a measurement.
{"formula": "Sr2ZnP2", "space_group": "Cmc2_1", "property": "doping limits", "method": {"name": "r²SCAN+rVV10 supercells of the charged native defects, at one k-point, corrected for their size, and set against HSE06's band edges", "program": "VASP 6.6.1, with our DFT code for the band edges and the permittivity, and pydefect 0.10.1 for the correction", "known_error": "Where two crystals' limits differed by 0.75 eV or more, the one with the lower value had reached the higher measured carrier density in 26 of 26 p-type pairs, mostly against three oxides, and 36 of 47 n-type ones, and in wide gaps the limits can be too hopeful by 0.7 eV or more."}, "notes": ["The limits are from vacancies of Sr, Zn and P; interstitial Sr, Zn and P; the antisites P on Sr, P on Zn, Sr on P and Zn on P. Net charges are in brackets, with any spin. With its electrons paired, each is taken at its usual charges, or, if it has none, at growing charges of both signs, up to one that is too great for it, and beyond 4 only as far as its ions' full charges lead. Unpaired electrons are tried where one of those states has a level for them. A listed state needn't be the defect's stable one anywhere in the gap, and at a high charge may include carriers that the host traps beside it. The supercell has 50 atoms, and its images lie 11.1 Å apart. There, at one mean-value k-point, away from Γ, VASP relaxed 124 defect structures with PBEsol, and then, with r²SCAN+rVV10, each defect's best at each charge that it held. A relaxation stops, often at its first step in the second functional, once it is predicted to gain under 4 meV more in the first or 8 meV in the second, and that gain is counted. One that runs out of steps may have up to 50 meV left. The size correction (after Kumagai and Oba) uses a static permittivity of 14.3 to 18.2 by axis.", "A limit is the Fermi level at which the first of these native defects costs nothing, and says nothing of whether a dopant dissolves or is shallow.", "The remaining notes are on the crystal's structure and ground state.", "The gap in r²SCAN+rVV10 is typically 20 to 30% too narrow, by our tests."], "values": {"host_band_gap_eV": 1.54, "p_type_limit_above_valence_band_eV": -0.26, "n_type_limit_below_conduction_band_eV": 0.13, "growth_for_these_limits": "the best for each doping"}, "structure": {"cell": {"a": 4.197, "b": 16.093, "c": 7.395}, "sites": [["Sr", "4a", 0, 0.0348, 0], ["Sr", "4a", 0, 0.2064, 0.3281], ["Zn", "4a", 0, 0.4054, 0.1412], ["P", "4a", 0, 0.165, 0.7215], ["P", "4a", 0, 0.4385, 0.7982]], "relaxed_in": "r²SCAN+rVV10", "starting_structure": "a calculated one from the Alexandria database"}, "ground_state": {"method": "r²SCAN+rVV10", "program": "our DFT code", "energy_above_hull_meV_per_atom": 0, "magnetic_order": "none"}, "notes_on_the_results": {"notes": ["Aligned by the mean electrostatic potential, HSE06's valence-band top lies 0.28 eV below r²SCAN+rVV10's, and its conduction-band bottom 0.13 eV above r²SCAN+rVV10's, whose gap is 1.13 eV with the supercell's settings. The chemical potentials are bounded by the crystal's competing phases, calculated in our DFT code with r²SCAN+rVV10 at 0 K. Any lower form of its own formula is ignored.", "p-type limit: −0.26 eV, counted from the valence-band top into the gap, and so inside the band. Only with the Fermi level there would interstitial Zn (2+) cost nothing. By HSE06's edges that is too near the edge to tell whether p-type doping is hindered. This is in the growth that favours p-type doping most, with chemical potentials, counted from the elements at 0 K, of −1.94 eV for Sr, −0.56 eV for Zn and −0.58 eV for P, in equilibrium with solid SrP from the Materials Project and solid Sr₃Zn₂P₄ from Alexandria.", "In that growth, with the Fermi level at the valence-band top, the formation energies, in the order in which the donors would pin it, are 0.52 eV for interstitial Zn (2+), 1.10 eV for P on Zn (3+), 1.17 eV for the P vacancy (3+), 0.78 eV for interstitial P (2+, spin 1/2), 1.09 eV for the P vacancy (2+, spin 1/2), 1.09 eV for P on Zn (2+, spin 1/2), 0.63 eV for interstitial P (+), 3.37 eV for Sr on P (5+), 2.09 eV for interstitial P (3+), 2.90 eV for Sr on P (4+, spin 1/2), 2.20 eV for Zn on P (3+), 1.67 eV for interstitial Sr (2+), 2.91 eV for P on Sr (3+), 2.96 eV for Sr on P (3+), 1.98 eV for P on Sr (2+, spin 1/2), 2.38 eV for Zn on P (2+, spin 1/2), 1.24 eV for P on Zn (+), 1.49 eV for interstitial Zn (+, spin 1/2), 1.65 eV for the P vacancy (+), 1.66 eV for P on Sr (+), 3.45 eV for Sr on P (2+, spin 1/2), 2.66 eV for Zn on P (+, spin 1) and 4.22 eV for Sr on P (+). Where a defect costs more at a greater charge, by these energies it never takes that charge with the Fermi level in the gap. Interstitial Zn (2+) has 4 P at 2.41 to 2.81 Å, and one Sr atom has moved 0.7 Å away from it.", "n-type limit: 0.13 eV, counted from the conduction-band bottom into the gap. With the Fermi level there, the Zn vacancy (2−) costs nothing. By HSE06's edges that is too near the edge to tell whether n-type doping is hindered. This is in the growth that favours n-type doping most, with chemical potentials, counted from the elements at 0 K, of −1.53 eV for Sr, −0.12 eV for Zn and −1.21 eV for P, in equilibrium with solid Sr₄Zn₅₁ from the Materials Project and solid SrZn₂P₂ from the Materials Project.", "In that growth, with the Fermi level at the conduction-band bottom, the formation energies, in the order in which the acceptors would pin it, are −0.27 eV for the Zn vacancy (2−), 0.65 eV for the Sr vacancy (2−), 1.90 eV for P on Sr (3−), 1.96 eV for Zn on P (3−), 3.02 eV for P on Sr (4−, spin 1/2), 3.84 eV for P on Sr (5−), 1.58 eV for Zn on P (2−, spin 1/2), 1.86 eV for the P vacancy (2−, spin 1/2), 2.92 eV for the P vacancy (3−), 1.16 eV for interstitial P (−), 2.46 eV for P on Sr (2−, spin 1/2), 1.24 eV for the Zn vacancy (−, spin 1/2), 1.69 eV for the P vacancy (−), 1.84 eV for Zn on P (−), 4.81 eV for Sr on P (2−, spin 1/2), 2.80 eV for P on Sr (−) and 4.28 eV for Sr on P (−). Where a defect costs more at a greater charge, by these energies it never takes that charge with the Fermi level in the gap. Around the Zn vacancy (2−), its 4 nearest P (at first 2.46 to 2.77 Å away) move about 0.2 Å outwards.", "Zn on P (5+) and Zn on P (4+) are left out, since each doesn't hold that charge here, and takes electrons from the valence band or from distant atoms. Interstitial P (3−), interstitial P (2−) and Sr on P (3−) are left out, since each doesn't hold that charge here, and gives electrons to the conduction band or to distant atoms. Whether a defect holds a charge was tested only in PBEsol or r²SCAN, so a state that is left out might be held with the Fermi level between r²SCAN's band edge and HSE06's. The p-type limit lies beyond r²SCAN's own band edge, so such a state could pin the Fermi level sooner. A hole or an electron in a wide orbital that is made of a band's own states is taken to move with that band's edge from r²SCAN to HSE06. The formation energies above include that change, which is 0.56 eV for P on Sr (3+), 0.26 eV for the P vacancy (3−), 0.28 eV for the Zn vacancy (−, spin 1/2) and 0.13 eV for Sr on P (2−, spin 1/2)."]}, "run_times": {"this_property": ["Our DFT code, r²SCAN single point, 2 runs (10 atoms): 15 s (160 k-points) and 18 s (48 k-points) on 4 vCPUs (AMD EPYC).", "Our DFT code, r²SCAN single point with band energies, 2 runs (10 atoms, 48 k-points): 11 s (bands at 8 k-points) and 24 s (bands at 66 k-points) on 4 vCPUs (AMD EPYC).", "Our DFT code, HSE06 single point (10 atoms, 80 k-points): 48 s on 16 vCPUs (AMD EPYC).", "Our DFT code, r²SCAN single point with band energies (10 atoms, 80 k-points, bands at 4 k-points): 19 s on 4 vCPUs (Intel Xeon).", "Our DFT code, r²SCAN DFPT Γ-point phonons, permittivity and Born charges with their ground state (10 atoms, 120 k-points, 540-point k-mesh for the density and further k-points of its own for the field's response): 68 s on 16 vCPUs (AMD EPYC).", "pydefect, finite-size charge corrections, 166 runs: 1 to 4 s each on 4 vCPUs, summing to 5.8 min.", "Its runs, timed or not, include those on the perfect crystal, and any on an element, but not those behind its hull of competing phases."]}}